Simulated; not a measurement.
{"formula": "AgZn2InTe4", "space_group": "I-42m", "property": "surface energy and band edges", "of": {"face": "(1 1 0)", "terminations": ["Zn2Te2, with AgInTe2 at 2.21 Å beneath it as cut", "AgInTe2, with Zn2Te2 at 2.21 Å beneath it as cut"]}, "method": {"name": "r²SCAN+rVV10 on a slab, with HSE06 for the band edges that are marked so", "program": "dft", "known_error": "In our tests on ten faces, ionisation energies were on average 0.4 eV off in HSE06 and 0.8 in r²SCAN, and up to 1.1 and 1.7 too low (MgO), and seven faces' affinities 0.3 and 0.4 eV off on average, and up to 0.9 and 1.2; the surface energy is untested."}, "notes": ["The cut breaks 3.6 Zn–Te (2.65 Å), 1.8 Ag–Te (2.75 Å) and 1.8 In–Te (2.79 Å) bonds per nm², for the two new faces together.", "The slab's two sides differ, so its energy and stress are their means, and any pair of numbers is in the order of the terminations.", "The slab is bare and stoichiometric. A learned potential (PET-OMat) chose its cut and starting positions, from which r²SCAN+rVV10 relaxed it, with its middle held. A reconstruction may have been missed.", "The remaining notes are on the crystal's structure and ground state.", "r²SCAN+rVV10 puts Cu's and Ag's filled d levels too high, so such a compound's gap is typically 0.6 to 1.1 eV too narrow, and can close.", "With spin–orbit coupling a gap in r²SCAN+rVV10 is usually too narrow, so it needn't be nearer the real one than the gap without."], "values": {"mean_surface_energy_J_per_m2": 0.41, "ionisation_energy_eV": [5.35, 5.18], "electron_affinity_eV": [4.27, 4.11], "ionisation_energy_hse06_eV": [5.62, 5.43], "electron_affinity_hse06_eV": [4.09, 3.9], "mean_tensile_surface_stress_averaged_over_directions_N_per_m": 0.4, "outer_atoms_move_out_from_slab_middle_A": [{"Te": {"least": 0.08, "greatest": 0.49}, "Zn": -0.59}, {"In": -0.6, "Ag": -0.61, "Te": 0.15}]}, "structure": {"cell": {"a": 6.259, "c": 12.526}, "sites": [["Ag", "2a", 0, 0, 0], ["Zn", "4d", 0, 0.5, 0.25], ["In", "2b", 0, 0, 0.5], ["Te", "8i", 0.2472, 0.2472, 0.1335]], "relaxed_in": "r²SCAN+rVV10", "starting_structure": "a calculated one from the Materials Project", "slab": {"atoms": 40, "thickness_A": 22.1, "surface_cell": {"a": 7.67, "b": 7.67, "gamma": 109.5}}}, "ground_state": {"method": "r²SCAN+rVV10", "program": "dft", "energy_above_hull_meV_per_atom": 10, "magnetic_order": "none"}, "notes_on_the_results": {"notes": ["The values leave out spin–orbit coupling, which takes the crystal's gap from 1.08 to 0.84 eV, and can move both band edges."]}, "run_times": {"this_property": ["The learned potential PET-OMat, first guess at the structure, which DFT may not use (8 atoms): 7 s on 4 vCPUs (AMD EPYC).", "The learned potential PET-OMat, screening and relaxations of candidate slabs, 3 runs (at most 128 atoms): from 41 s (1 face) to 5.5 min (13 faces) on 16 vCPUs, summing to 7.3 min.", "r²SCAN+rVV10 single point, 6 runs (cell with vacuum): from 21 s (48 atoms, 2 k-points) to 67 s (64 atoms, 8 k-points) on 16 vCPUs (AMD EPYC), summing to 3.8 min.", "r²SCAN+rVV10 single point, 7 runs: from 7 s (8 atoms, 54 k-points) to 59 s (24 atoms, 9 k-points, cell with vacuum) on 4 vCPUs, summing to 3.2 min.", "r²SCAN+rVV10 relaxation in a fixed cell (24 atoms, 9 k-points, cell with vacuum, 5 steps): 1.9 min on 4 vCPUs (Intel Xeon Platinum 8375C).", "r²SCAN+rVV10 relaxation in a fixed cell, 5 runs (cell with vacuum): from 12 s (16 atoms, 9 k-points, 4 steps) to 2.1 min (64 atoms, 6 k-points, 4 steps) on 16 vCPUs (AMD EPYC), summing to 5.4 min.", "r²SCAN+rVV10 single point with band energies, 3 runs (cell with vacuum): from 29 s (24 atoms, 16 k-points, bands at 16 k-points) to 2.6 min (64 atoms, 8 k-points, bands at 14 k-points) on 16 vCPUs (AMD EPYC), summing to 4.5 min.", "r²SCAN+rVV10 single point with band energies, 2 runs (8 atoms, bands at 1 k-point): 11 s (32 k-points) and 13 s (75 k-points) on 4 vCPUs (AMD EPYC).", "HSE06 single point with band energies (8 atoms, 75 k-points, bands at 3 k-points): 67 s on 16 vCPUs (AMD EPYC).", "HSE06 single point, 2 runs (4 k-points, cell with vacuum): 3.0 min (16 atoms) and 6.9 min (24 atoms) on 16 vCPUs.", "HSE06 single point (48 atoms, 2 k-points, cell with vacuum): 12 min on 32 vCPUs (AMD EPYC).", "Together these used 15 vCPU-hours.", "These runs were for 3 cuts of its faces together."]}}